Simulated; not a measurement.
{"material": "amorphous Ga₃₄In₃₃Zn₃₃ oxide", "nominal_atomic_percent": {"Ga": 14.56, "In": 14.13, "O": 57.17, "Zn": 14.13}, "how_its_cells_were_made": "The learned potential PET-MAD-S 1.6 cooled 6 melts of about 99 atoms (starting temperature 3100 to 3500 K) at 68 to 77 K/ps, with its pressure corrected to DFT's, to 45% of their starting temperature, and then to 300 K in a few ps. VASP, in r²SCAN+rVV10 without spin, then relaxed each glass's atoms and volume at 0 K. Springs kept the hot anions from pairing. So fast a quench leaves more disorder than a real glass has, and the composition may really crystallise or unmix.", "cells": 6, "density": {"method": "The volume that VASP's r²SCAN+rVV10 gave after the learned potential's quench.", "known_error": "It was 4% from the measured density (root mean square) in 45 oxide glasses and dense films.", "g_per_cm3": 5.93}, "thermal_conductivity": {"method": "Calculated by the harmonic theory of Allen and Feldman, in r²SCAN+rVV10 without spin, by our plane-wave PAW DFT code. That relaxed each cell's atoms again at its volume, to 0.003 eV/Å, and found its force constants by perturbation theory, at 500 eV and Γ. They were interpolated to 4×4×4 wavevectors, with the long-ranged forces of the Born charges. A mode's diffusivity sums its couplings to the others by the heat flux, and we gave that sum's delta function a Gaussian's standard deviation of 0.98 to 1 meV, which is four spacings of the lower half of the modes. The modes have Bose–Einstein statistics, and the structure is frozen at every temperature. Anharmonicity, the long free paths of sound waves, any electrons' heat and a film's interfaces are left out.", "known_error": "It usually reads low, and it failed its check on films. For about 55 bulk oxide glasses at room temperature, it gave a median 0.8 of the measured value, and 0.65 to 1.1 for eight in ten. About a quarter of those were measured as diffusivities, which we multiplied by our own heat capacities. For 19 oxide and nitride films the median was 0.8 too, but that range was 0.5 to 1.6, and it predicted the changes between one laboratory's films no better than assuming none. In–Zn and In–Ga–Zn oxides read 0.45 to 0.75, and no oxide of Hf or Zr could be checked. Other temperatures are nearly unchecked, and the cold values can be much lower still, as Si₃N₄'s was at 100 K.", "numerical_tests": "In tests on three to fourteen oxide cells each, other k-points, a higher cutoff or HSE06 moved the value at 300 K by under 2%. Twice the atoms moved Al₂O₃'s by 2%, and SiO₂'s by −1 ± 8%. VASP's force constants, with our own sum, agreed within 3% in two cells.", "cautions": ["Some of these results are doubtful; see the notes after them."], "at_300_k_w_per_m_k": 0.778, "its_standard_error_over_the_cells": 0.01, "by_cell_at_300_k_w_per_m_k": {"1": 0.783, "2": 0.761, "3": 0.829, "4": 0.804, "5": 0.748, "6": 0.745}, "thermal_diffusivity_at_300_k_mm2_per_s": 0.302, "by_temperature_w_per_m_k": {"100 K": 0.453, "150 K": 0.586, "200 K": 0.675, "250 K": 0.736, "300 K": 0.778, "400 K": 0.829, "500 K": 0.856, "600 K": 0.873}, "notes_on_the_results": {"cautions": ["In cell 4, some interpolated modes away from Γ are imaginary, and are left out."]}}, "minimum_thermal_conductivity": {"method": "Cahill and Pohl's formula, for comparison, with the speeds of sound from Voigt's averages of VASP's r²SCAN+rVV10 elastic constants. For those a learned potential proposed how the ions follow a strain.", "known_error": "For about 75 oxides and nitrides, the value at 300 K was a median 1.0 times the measured one, and 0.7 to 1.6 for eight in ten. Such cells' Young's moduli average about a fifth under the measured ones, so the speeds are probably a tenth low.", "longitudinal_and_transverse_speeds_km_per_s": [5.06, 2.6], "at_300_k_w_per_m_k": 0.94, "at_high_temperature_w_per_m_k": 1.1}, "thermodynamics": {"method": "Our harmonic sums over the same r²SCAN+rVV10 modes of our DFT code, at constant volume.", "known_error": "They weren't checked against measurements. They leave out anharmonicity, expansion, the glass transition and the configurational entropy.", "heat_capacity_j_per_g_k": {"100 K": 0.197, "150 K": 0.284, "200 K": 0.35, "250 K": 0.399, "300 K": 0.434, "400 K": 0.479, "500 K": 0.504, "600 K": 0.519}, "vibrational_entropy_at_300_k_j_per_k_and_mole_of_atoms": 21.8, "zero_point_energy_mev_per_atom": 63.0}, "vibrations": {"method": "Our sums over the same harmonic r²SCAN+rVV10 modes and Allen–Feldman diffusivities of our DFT code, with the cells pooled. A participation ratio is 1 where all atoms share a mode's energy equally.", "known_error": "They weren't checked against measurements. In four cells of various glasses, VASP's wavenumbers agreed within about 5 cm⁻¹ (root mean square). So small a cell describes the lowest band poorly, and overstates a localised mode's participation ratio.", "columns": ["per cent of the modes", "their mean diffusivity in mm²/s", "per cent of the conductivity at 300 K", "their mean participation ratio at Γ", "per cent of the infrared intensity at Γ, by the Born charges of every cell"], "by_wavenumber_per_cm": {"0 to 50": [1.8, 0.857, 6.5, 0.14, 0.4], "50 to 100": [9.5, 0.447, 17.8, 0.29, 1.2], "100 to 150": [12.3, 0.397, 20.2, 0.35, 2.0], "150 to 200": [10.1, 0.37, 15.0, 0.38, 4.5], "200 to 250": [8.6, 0.305, 10.1, 0.4, 4.6], "250 to 300": [7.5, 0.208, 5.7, 0.36, 6.4], "300 to 350": [6.6, 0.177, 4.1, 0.3, 8.5], "350 to 400": [5.8, 0.191, 3.6, 0.25, 13.1], "400 to 450": [5.4, 0.23, 3.8, 0.23, 15.8], "450 to 500": [6.0, 0.225, 3.8, 0.23, 12.4], "500 to 550": [6.0, 0.21, 3.3, 0.23, 10.1], "550 to 600": [5.8, 0.19, 2.6, 0.21, 7.3], "600 to 650": [5.3, 0.17, 1.9, 0.18, 5.3], "650 to 700": [4.8, 0.133, 1.2, 0.13, 4.5], "700 to 750": [2.8, 0.081, 0.4, 0.07, 2.4], "750 to 800": [1.3, 0.029, 0.1, 0.03, 1.1], "800 to 850": [0.3, 0.014, 0.0, 0.02, 0.4], "850 to 900": [0.1, 0.001, 0.0, 0.02, 0.0]}}, "dielectric_response": {"method": "Perturbation theory in r²SCAN+rVV10 by our DFT code, on a shifted 2×2×2 mesh, with the ions' part from the harmonic modes at Γ. One soft mode can dominate that part in a cell, so these are medians over every cell.", "known_error": "These weren't themselves checked against measurements. In 356 oxide cells both constants were a median 2% above those of a method in VASP, whose static constant erred by about 25% against measured oxides. That one was 1.6 to 1.8 times too high for five of nine films with much La or Zr, and only 0.4 to 0.6 of the four highest measured constants, those of Nb₂O₅, SrTa₂O₆, LaLuO₃ and a bismuth borate.", "electronic_dielectric_constant": 4.06, "static_dielectric_constant": 14.4, "mean_born_charges_e": {"Ga": 2.9, "In": 3.2, "O": -2.06, "Zn": 2.12}}, "run_times": ["r²SCAN+rVV10 relaxation, perturbation theory with a field and Allen–Feldman sums in our DFT code, 6 runs (98 to 103 atoms): 503 to 740 s each on 16 vCPUs (AMD EPYC)."]}